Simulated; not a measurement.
{"series": "On oxides, a metal atom takes 2 CF₃COO", "what_changes": "the surface", "about": "These values are gathered from the members' own records, and the series may have further members that aren't given here. A pair of members is compared in the methods that have both. The methods disagree on it if two put it in opposite orders, each by more than any stated margin, and it's otherwise too close to tell if one is within that margin. Signs are counted likewise. A percentage is null where the mean size is within the margin. Agreement between methods doesn't show that they're right.", "quantities": [{"quantity": "the energy to take up the last ligand from its acid, in eV", "methods_and_checks": ["A model of a step in thermal atomic layer etching. Materials and reagents are varied systematically, so this pair needn't be a known or workable etch. Each value is the energy of its equation's right side less the left, so a large positive one is a very unfavourable step. What isn't in square brackets is a gas. Each gas is the one written molecule, though some would condense or form dimers, as those of Al and Ga do strongly. Plane-wave PAW DFT, with no zero-point terms. Learned potentials proposed the structures, r²SCAN+rVV10 converged them, and any other method is a single point on those. RPBE has no dispersion term, so can put a state that dispersion binds, as it does a large adsorbed molecule, far too high. This sort missed our check against whether acetylacetone etches oxide powders continuously, a little or not at all, which tests only an order. Over 9 cases, the energy of an atom's whole removal from one flat face in r²SCAN+rVV10 put 7 of 20 like pairs (35%) in the measured order, where the mark was 75% and chance gives 50%. So these energies alone don't tell which oxides an acid etches. No other acid was tested. Split afterwards, 4 of 6 pairs of one valence were right, but only 3 of the other 14. The likely reason is that these energies lack the entropy of the gas that is used up, and so favour a metal that takes more ligands. With two or more ligands on the atom, one search alone can miss a far lower form. "], "members": [{"member": "amorphous SiO₂ with 1.4 free OH per nm²", "note": "[Si with 1 CF₃COO, 1 H] + CF₃COOH → [Si with 2 CF₃COO, 2 H]. With 2 CF₃COO, 1 of the surface's own O has changed site. That state's energy includes this, on which the methods can differ much. By a learned potential, the surface with 2 CF₃COO on its Si atom and 2 H on its O atoms is metastable by about 0.8 eV. The reacting Si is in a strained three-membered ring, so it's probably more reactive than most of a silica surface. The whole face can rebuild to a lower form. Its own record lists a doubt.", "r²SCAN+rVV10": -1.27, "HSE06-D3(BJ)": -1.03, "rev-vdW-DF2": -1.0, "RPBE": 0.09, "ωB97M-V": -1.24}, {"member": "bare CoO(100)", "note": "[Co with 1 CF₃COO, 1 H] + CF₃COOH → [Co with 2 CF₃COO, 2 H]. With 2 CF₃COO, a form with a ligand on a neighbouring atom may lie lower. HSE06-D3(BJ), RPBE and rev-vdW-DF2 are less sure here. Its own record lists a doubt.", "r²SCAN+rVV10": -1.56, "HSE06-D3(BJ)": -1.09, "rev-vdW-DF2": -1.96, "RPBE": -0.97}, {"member": "bare MgO(100)", "note": "[Mg with 1 CF₃COO, 1 H] + CF₃COOH → [Mg with 2 CF₃COO, 2 H]. By a learned potential, the surface with 2 CF₃COO on its Mg atom and 2 H on its O atoms is metastable by about 0.9 eV.", "r²SCAN+rVV10": -1.15, "HSE06-D3(BJ)": -0.99, "rev-vdW-DF2": -0.85, "RPBE": 0.09, "ωB97M-V": -1.11}, {"member": "bare amorphous Al₂O₃", "note": "[Al with 1 CF₃COO, 1 H] + CF₃COOH → [Al with 2 CF₃COO, 2 H]. With 2 CF₃COO, 1 proton lies under the surface, and no way there was calculated. So that state's energy isn't that of binding on top. With 2 CF₃COO, 1 of the surface's own O has changed site. That state's energy includes this, on which the methods can differ much. Its own record lists a doubt.", "r²SCAN+rVV10": -3.12, "HSE06-D3(BJ)": -2.88, "rev-vdW-DF2": -2.93, "RPBE": -2.12, "ωB97M-V": -3.12}, {"member": "bare amorphous HfO₂", "note": "[Hf with 1 CF₃COO, 1 H] + CF₃COOH → [Hf with 2 CF₃COO, 2 H]. By a learned potential, the surface with 2 CF₃COO on its Hf atom and 2 H on its O atoms is metastable by about 0.4 eV. Its own record lists a doubt.", "r²SCAN+rVV10": -2.17, "HSE06-D3(BJ)": -2.04, "rev-vdW-DF2": -1.77, "ωB97M-V": -2.22}, {"member": "bare anatase TiO₂(101)", "note": "[Ti with 1 CF₃COO, 1 H] + CF₃COOH → [Ti with 2 CF₃COO, 2 H]. With 2 CF₃COO, 1 of the surface's own O has changed site. That state's energy includes this, on which the methods can differ much.", "r²SCAN+rVV10": -1.48, "HSE06-D3(BJ)": -1.29, "rev-vdW-DF2": -1.21, "RPBE": -0.17, "ωB97M-V": -1.43}, {"member": "bare bixbyite In₂O₃(111)", "note": "[In with 1 CF₃COO, 1 H] + CF₃COOH → [In with 2 CF₃COO, 2 H]. With 2 CF₃COO, 1 of the surface's own O has changed site. That state's energy includes this, on which the methods can differ much. By a learned potential, the surface with 2 CF₃COO on its In atom and 2 H on its O atoms is metastable by about 1.1 eV.", "r²SCAN+rVV10": -1.68, "HSE06-D3(BJ)": -1.43, "rev-vdW-DF2": -1.25, "RPBE": -0.19, "ωB97M-V": -1.74}, {"member": "bare bixbyite Sc₂O₃(111)", "note": "[Sc with 1 CF₃COO, 1 H] + CF₃COOH → [Sc with 2 CF₃COO, 2 H]. With 2 CF₃COO, 1 of the surface's own O has changed site. That state's energy includes this, on which the methods can differ much. By a learned potential, the surface with 2 CF₃COO on its Sc atom and 2 H on its O atoms is metastable by about 0.8 eV.", "r²SCAN+rVV10": -2.05, "HSE06-D3(BJ)": -1.96, "rev-vdW-DF2": -1.77, "RPBE": -0.97, "ωB97M-V": -2.08}, {"member": "bare bixbyite Y₂O₃(111)", "note": "[Y with 1 CF₃COO, 1 H] + CF₃COOH → [Y with 2 CF₃COO, 2 H]. With 2 CF₃COO, 1 of the surface's own O has changed site. That state's energy includes this, on which the methods can differ much. By a learned potential, the surface with 1 CF₃COO on its Y atom and 1 H on its O atoms is metastable by about 0.7 eV.", "r²SCAN+rVV10": -2.8, "HSE06-D3(BJ)": -2.59, "rev-vdW-DF2": -2.47, "RPBE": -1.52, "ωB97M-V": -2.89}, {"member": "bare monoclinic HfO₂(-111)", "note": "[Hf with 1 CF₃COO, 1 H] + CF₃COOH → [Hf with 2 CF₃COO, 2 H]. With 2 CF₃COO, 1 of the surface's own O has changed site. That state's energy includes this, on which the methods can differ much. By a learned potential, the surface with 2 CF₃COO on its Hf atom and 2 H on its O atoms is metastable by about 0.8 eV.", "r²SCAN+rVV10": -2.26, "HSE06-D3(BJ)": -2.04, "rev-vdW-DF2": -1.84, "RPBE": -0.51, "ωB97M-V": -2.37}, {"member": "bare monoclinic ZrO₂(-111)", "note": "[Zr with 1 CF₃COO, 1 H] + CF₃COOH → [Zr with 2 CF₃COO, 2 H]. With 2 CF₃COO, 1 of the surface's own O has changed site. That state's energy includes this, on which the methods can differ much. By a learned potential, the surface with 2 CF₃COO on its Zr atom and 2 H on its O atoms is metastable by about 0.7 eV.", "r²SCAN+rVV10": -2.23, "HSE06-D3(BJ)": -2.04, "rev-vdW-DF2": -1.85, "RPBE": -0.53, "ωB97M-V": -2.35}, {"member": "bare rutile SnO₂(110)", "note": "No reliable value was found."}, {"member": "bare rutile TiO₂(110)", "note": "[Ti with 1 CF₃COO, 1 H] + CF₃COOH → [Ti with 2 CF₃COO, 2 H]. By a learned potential, the surface with 2 CF₃COO on its Ti atom and 2 H on its O atoms is metastable by about 1.1 eV. Its own record lists a doubt.", "r²SCAN+rVV10": -1.07, "HSE06-D3(BJ)": -0.82, "rev-vdW-DF2": -0.8, "RPBE": 0.44, "ωB97M-V": -1.01}, {"member": "bare wurtzite ZnO(10-10)", "note": "[Zn with 1 CF₃COO, 1 H] + CF₃COOH → [Zn with 2 CF₃COO, 2 H]. By a learned potential, the surface with 2 CF₃COO on its Zn atom and 2 H on its O atoms is metastable by about 0.7 eV.", "r²SCAN+rVV10": -2.06, "HSE06-D3(BJ)": -1.89, "rev-vdW-DF2": -1.7, "RPBE": -0.75, "ωB97M-V": -2.09}, {"member": "bare α-Al₂O₃(0001)", "note": "[Al with 1 CF₃COO, 1 H] + CF₃COOH → [Al with 2 CF₃COO, 2 H]. With 2 CF₃COO, the Al atom has moved 2.8 Å from its site. By a learned potential, the surface with 2 CF₃COO on its Al atom and 2 H on its O atoms is metastable by about 0.6 eV.", "r²SCAN+rVV10": -3.15, "HSE06-D3(BJ)": -3.06, "rev-vdW-DF2": -2.95, "RPBE": -2.57, "ωB97M-V": -3.15}, {"member": "bare β-Ga₂O₃(010)", "note": "[Ga with 1 CF₃COO, 1 H] + CF₃COOH → [Ga with 2 CF₃COO, 2 H]. With 2 CF₃COO, 1 of the surface's own O has changed site. That state's energy includes this, on which the methods can differ much. By a learned potential, the surface with 2 CF₃COO on its Ga atom and 2 H on its O atoms is metastable by about 0.5 eV. The whole face can rebuild to a lower form.", "r²SCAN+rVV10": -3.08, "HSE06-D3(BJ)": -2.88, "rev-vdW-DF2": -2.57, "RPBE": -1.51, "ωB97M-V": -3.1}]}, {"quantity": "the energy for the atom to leave with its ligands, in eV", "methods_and_checks": ["A model of a step in thermal atomic layer etching. Materials and reagents are varied systematically, so this pair needn't be a known or workable etch. Each value is the energy of its equation's right side less the left, so a large positive one is a very unfavourable step. What isn't in square brackets is a gas. Each gas is the one written molecule, though some would condense or form dimers, as those of Al and Ga do strongly. Plane-wave PAW DFT, with no zero-point terms. Learned potentials proposed the structures, r²SCAN+rVV10 converged them, and any other method is a single point on those. RPBE has no dispersion term, so can put a state that dispersion binds, as it does a large adsorbed molecule, far too high. This sort missed our check against whether acetylacetone etches oxide powders continuously, a little or not at all, which tests only an order. Over 9 cases, the energy of an atom's whole removal from one flat face in r²SCAN+rVV10 put 7 of 20 like pairs (35%) in the measured order, where the mark was 75% and chance gives 50%. So these energies alone don't tell which oxides an acid etches. No other acid was tested. Split afterwards, 4 of 6 pairs of one valence were right, but only 3 of the other 14. The likely reason is that these energies lack the entropy of the gas that is used up, and so favour a metal that takes more ligands. With two or more ligands on the atom, one search alone can miss a far lower form. "], "members": [{"member": "bare CoO(100)", "note": "[Co with 2 CF₃COO, 2 H] → [vacancy, 2 H] + Co(CF₃COO)₂. With 2 CF₃COO, a form with a ligand on a neighbouring atom may lie lower. HSE06-D3(BJ), RPBE and rev-vdW-DF2 are less sure here. Its own record lists a doubt.", "r²SCAN+rVV10": 3.88, "HSE06-D3(BJ)": 3.46, "rev-vdW-DF2": 3.44, "RPBE": 1.28}, {"member": "bare MgO(100)", "note": "[Mg with 2 CF₃COO, 2 H] → [vacancy, 2 H] + Mg(CF₃COO)₂. By a learned potential, the surface with 2 CF₃COO on its Mg atom and 2 H on its O atoms is metastable by about 0.9 eV.", "r²SCAN+rVV10": 3.74, "HSE06-D3(BJ)": 3.82, "rev-vdW-DF2": 3.04, "RPBE": 1.07, "ωB97M-V": 3.72}, {"member": "bare wurtzite ZnO(10-10)", "note": "[Zn with 2 CF₃COO, 2 H] → [vacancy, 2 H] + Zn(CF₃COO)₂. By a learned potential, the surface with 2 CF₃COO on its Zn atom and 2 H on its O atoms is metastable by about 0.7 eV.", "r²SCAN+rVV10": 4.3, "HSE06-D3(BJ)": 4.18, "rev-vdW-DF2": 3.57, "RPBE": 1.84, "ωB97M-V": 4.31}], "agreement": {"margin": 0.03, "all methods but RPBE": {"on_each_member's_sign": {"agree": 3, "disagree": 0}, "on_each_pair's_order": {"agree": 2, "disagree": 1}}, "all methods": {"on_each_member's_sign": {"agree": 3, "disagree": 0}, "on_each_pair's_order": {"agree": 2, "disagree": 1}}, "HSE06-D3(BJ) against r²SCAN+rVV10": {"on_each_member's_sign": {"agree": 3, "disagree": 0}, "on_each_pair's_order": {"agree": 2, "disagree": 1}, "mean_difference": -0.153, "mean_absolute_difference_as_percent_of_the_mean_size": 5.2, "mean_absolute_difference_in_changes_between_members_as_percent_of_their_mean_size": 89.3}, "rev-vdW-DF2 against r²SCAN+rVV10": {"on_each_member's_sign": {"agree": 3, "disagree": 0}, "on_each_pair's_order": {"agree": 3, "disagree": 0}, "mean_difference": -0.623, "mean_absolute_difference_as_percent_of_the_mean_size": 15.7, "mean_absolute_difference_in_changes_between_members_as_percent_of_their_mean_size": 51.8}, "ωB97M-V against r²SCAN+rVV10": {"on_each_member's_sign": {"agree": 2, "disagree": 0}, "on_each_pair's_order": {"agree": 1, "disagree": 0}, "mean_difference": -0.005, "mean_absolute_difference_as_percent_of_the_mean_size": 0.4, "mean_absolute_difference_in_changes_between_members_as_percent_of_their_mean_size": 5.4}, "RPBE against r²SCAN+rVV10": {"on_each_member's_sign": {"agree": 3, "disagree": 0}, "on_each_pair's_order": {"agree": 3, "disagree": 0}, "mean_difference": -2.58, "mean_absolute_difference_as_percent_of_the_mean_size": 64.8, "mean_absolute_difference_in_changes_between_members_as_percent_of_their_mean_size": 37.5}}}, {"quantity": "the energy of the whole removal from this site, in eV", "methods_and_checks": ["A model of a step in thermal atomic layer etching. Materials and reagents are varied systematically, so this pair needn't be a known or workable etch. Each value is the energy of its equation's right side less the left, so a large positive one is a very unfavourable step. What isn't in square brackets is a gas. Each gas is the one written molecule, though some would condense or form dimers, as those of Al and Ga do strongly. Plane-wave PAW DFT, with no zero-point terms. Learned potentials proposed the structures, r²SCAN+rVV10 converged them, and any other method is a single point on those. RPBE has no dispersion term, so can put a state that dispersion binds, as it does a large adsorbed molecule, far too high. This sort missed our check against whether acetylacetone etches oxide powders continuously, a little or not at all, which tests only an order. Over 9 cases, the energy of an atom's whole removal from one flat face in r²SCAN+rVV10 put 7 of 20 like pairs (35%) in the measured order, where the mark was 75% and chance gives 50%. So these energies alone don't tell which oxides an acid etches. No other acid was tested. Split afterwards, 4 of 6 pairs of one valence were right, but only 3 of the other 14. The likely reason is that these energies lack the entropy of the gas that is used up, and so favour a metal that takes more ligands. With two or more ligands on the atom, one search alone can miss a far lower form. "], "members": [{"member": "bare CoO(100)", "note": "[surface] + 2 CF₃COOH → [vacancy, 2 H] + Co(CF₃COO)₂. HSE06-D3(BJ), RPBE and rev-vdW-DF2 are less sure here. Its own record lists a doubt.", "r²SCAN+rVV10": 0.47, "HSE06-D3(BJ)": 0.7, "rev-vdW-DF2": 0.02, "RPBE": 0.04}, {"member": "bare MgO(100)", "note": "[surface] + 2 CF₃COOH → [vacancy, 2 H] + Mg(CF₃COO)₂.", "r²SCAN+rVV10": 0.54, "HSE06-D3(BJ)": 0.85, "rev-vdW-DF2": 0.53, "RPBE": 0.46, "ωB97M-V": 0.61}, {"member": "bare wurtzite ZnO(10-10)", "note": "[surface] + 2 CF₃COOH → [vacancy, 2 H] + Zn(CF₃COO)₂.", "r²SCAN+rVV10": -0.28, "HSE06-D3(BJ)": -0.19, "rev-vdW-DF2": -0.32, "RPBE": -0.54, "ωB97M-V": -0.35}], "agreement": {"margin": 0.03, "all methods but RPBE": {"on_each_member's_sign": {"agree": 2, "disagree": 0, "too_close_to_tell": 1}, "on_each_pair's_order": {"agree": 3, "disagree": 0}}, "all methods": {"on_each_member's_sign": {"agree": 2, "disagree": 0, "too_close_to_tell": 1}, "on_each_pair's_order": {"agree": 3, "disagree": 0}}, "HSE06-D3(BJ) against r²SCAN+rVV10": {"on_each_member's_sign": {"agree": 3, "disagree": 0}, "on_each_pair's_order": {"agree": 3, "disagree": 0}, "mean_difference": 0.21, "mean_absolute_difference_as_percent_of_the_mean_size": 48.8, "mean_absolute_difference_in_changes_between_members_as_percent_of_their_mean_size": 26.8}, "rev-vdW-DF2 against r²SCAN+rVV10": {"on_each_member's_sign": {"agree": 2, "disagree": 0, "too_close_to_tell": 1}, "on_each_pair's_order": {"agree": 3, "disagree": 0}, "mean_difference": -0.167, "mean_absolute_difference_as_percent_of_the_mean_size": 38.8, "mean_absolute_difference_in_changes_between_members_as_percent_of_their_mean_size": 53.7}, "ωB97M-V against r²SCAN+rVV10": {"on_each_member's_sign": {"agree": 2, "disagree": 0}, "on_each_pair's_order": {"agree": 1, "disagree": 0}, "mean_difference": 0.0, "mean_absolute_difference_as_percent_of_the_mean_size": 17.1, "mean_absolute_difference_in_changes_between_members_as_percent_of_their_mean_size": 17.1}, "RPBE against r²SCAN+rVV10": {"on_each_member's_sign": {"agree": 3, "disagree": 0}, "on_each_pair's_order": {"agree": 3, "disagree": 0}, "mean_difference": -0.257, "mean_absolute_difference_as_percent_of_the_mean_size": 59.7, "mean_absolute_difference_in_changes_between_members_as_percent_of_their_mean_size": 42.7}}}, {"quantity": "the energy of the whole removal from the bulk crystal, in eV", "methods_and_checks": ["A model of a step in thermal atomic layer etching. Materials and reagents are varied systematically, so this pair needn't be a known or workable etch. Each value is the energy of its equation's right side less the left, so a large positive one is a very unfavourable step. What isn't in square brackets is a gas. Each gas is the one written molecule, though some would condense or form dimers, as those of Al and Ga do strongly. Plane-wave PAW DFT, with no zero-point terms. Learned potentials proposed the structures, r²SCAN+rVV10 converged them, and any other method is a single point on those. RPBE has no dispersion term, so can put a state that dispersion binds, as it does a large adsorbed molecule, far too high. This sort missed our check against whether acetylacetone etches oxide powders continuously, a little or not at all, which tests only an order. Over 9 cases, the energy of an atom's whole removal from one flat face in r²SCAN+rVV10 put 7 of 20 like pairs (35%) in the measured order, where the mark was 75% and chance gives 50%. So these energies alone don't tell which oxides an acid etches. No other acid was tested. Split afterwards, 4 of 6 pairs of one valence were right, but only 3 of the other 14. The likely reason is that these energies lack the entropy of the gas that is used up, and so favour a metal that takes more ligands. With two or more ligands on the atom, one search alone can miss a far lower form. "], "members": [{"member": "bare CoO(100)", "note": "[Co's share of the crystal] + 2 CF₃COOH → Co(CF₃COO)₂ + H₂O. It doesn't depend on the face. Its own record lists a doubt.", "r²SCAN+rVV10": 1.14, "HSE06-D3(BJ)": 1.0, "rev-vdW-DF2": 1.02, "RPBE": 0.23}, {"member": "bare MgO(100)", "note": "[Mg's share of the crystal] + 2 CF₃COOH → Mg(CF₃COO)₂ + H₂O. It doesn't depend on the face.", "r²SCAN+rVV10": 0.99, "HSE06-D3(BJ)": 1.22, "rev-vdW-DF2": 0.79, "RPBE": 0.25, "ωB97M-V": 1.0}, {"member": "bare wurtzite ZnO(10-10)", "note": "[Zn's share of the crystal] + 2 CF₃COOH → Zn(CF₃COO)₂ + H₂O. It doesn't depend on the face.", "r²SCAN+rVV10": 0.96, "HSE06-D3(BJ)": 0.96, "rev-vdW-DF2": 0.78, "RPBE": 0.22, "ωB97M-V": 0.91}], "agreement": {"margin": 0.03, "all methods but RPBE": {"on_each_member's_sign": {"agree": 3, "disagree": 0}, "on_each_pair's_order": {"agree": 1, "disagree": 1, "too_close_to_tell": 1}}, "all methods": {"on_each_member's_sign": {"agree": 3, "disagree": 0}, "on_each_pair's_order": {"agree": 0, "disagree": 1, "too_close_to_tell": 2}}, "HSE06-D3(BJ) against r²SCAN+rVV10": {"on_each_member's_sign": {"agree": 3, "disagree": 0}, "on_each_pair's_order": {"agree": 1, "disagree": 1, "too_close_to_tell": 1}, "mean_difference": 0.03, "mean_absolute_difference_as_percent_of_the_mean_size": 12.0, "mean_absolute_difference_in_changes_between_members_as_percent_of_their_mean_size": 205.6}, "rev-vdW-DF2 against r²SCAN+rVV10": {"on_each_member's_sign": {"agree": 3, "disagree": 0}, "on_each_pair's_order": {"agree": 2, "disagree": 0, "too_close_to_tell": 1}, "mean_difference": -0.167, "mean_absolute_difference_as_percent_of_the_mean_size": 16.2, "mean_absolute_difference_in_changes_between_members_as_percent_of_their_mean_size": 44.4}, "ωB97M-V against r²SCAN+rVV10": {"on_each_member's_sign": {"agree": 2, "disagree": 0}, "on_each_pair's_order": {"agree": 0, "disagree": 0, "too_close_to_tell": 1}, "mean_difference": -0.02, "mean_absolute_difference_as_percent_of_the_mean_size": 3.1, "mean_absolute_difference_in_changes_between_members_as_percent_of_their_mean_size": 200.0}, "RPBE against r²SCAN+rVV10": {"on_each_member's_sign": {"agree": 3, "disagree": 0}, "on_each_pair's_order": {"agree": 0, "disagree": 0, "too_close_to_tell": 3}, "mean_difference": -0.797, "mean_absolute_difference_as_percent_of_the_mean_size": 77.3, "mean_absolute_difference_in_changes_between_members_as_percent_of_their_mean_size": 94.4}}}]}